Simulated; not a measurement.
{"property": "core-level binding energies and their shifts (XPS)", "surface": "Si₀.₅Ge₀.₅(100)-(2×1), with one H on each dimer atom", "species": "AcOH (acetic acid), after a reaction on the surface. It has become C2H5O2 (with H from the slab, bonded to the surface's Si). Within the slab 1 Si–H bond opened.", "structure_from": "r²SCAN+rVV10 in our DFT code relaxed it, after a search with a learned potential. That search was for the whole adsorbate and met this product on the way, so other products may lie lower, and the barrier to it wasn't calculated. In that functional it lies at -1.12 eV from the clean slab and the free adsorbate.", "series": ["Core levels of the products of the adsorption of the carboxylic acids, RCOOH, on Si₀.₅Ge₀.₅(100)-(2×1), with one H on each dimer atom, changing the group R", "Core levels of the products of the adsorption of AcOH on H-ended (100) faces, changing the semiconductor", "Core levels of the products of the adsorption of AcOH on Si₀.₅Ge₀.₅(100), changing how the surface is ended"], "slab": "The slab was cut from the bulk crystal, with 7 atomic layers and an H-capped back. The lowest 2 layers and their H are held. Here its cell has 28 Si, 28 Ge, 28 H, 2 C and 2 O in all, on 1.22 nm², which makes 0.82 of the added species per nm². The alloy is one random arrangement, with each layer half Ge and every dimer Si–Ge, whereas Ge gathers at a real face.", "definition": "A binding energy is the energy that takes one electron out of that atom's core shell, with the other electrons relaxed and the nuclei held, as in the main line of an X-ray photoelectron spectrum (XPS). It counts from the clean face's vacuum level, with the substrate's own lines held where they are on the clean face, as spectra are aligned in practice. A measured spectrum counts from the sample's Fermi level, and so lies several eV lower, so it's the distances between the lines here, the substrate's included, that compare with one. A shift is this line less the other, so that a positive one is a higher binding energy. Its initial-state part is the change in the depth of the shell's Kohn–Sham level without a hole, and its final-state part is the rest, which is negative where the hole is better screened. Satellites, multiplets and vibrations are left out.", "method": "Plane-wave PAW DFT in VASP 6.6.1, in r²SCAN, HSE06 and PBEsol, all on that one structure, with a cutoff of 450 eV, real-space projectors, Gaussian smearing of 0.05 eV, a shifted 2×2 mesh, and the Coulomb kernel cut off across the vacuum. The PAW files are Si_GW, Ge_d, H, C and O. Each energy is the difference of two self-consistent total energies, with and without the hole (ΔSCF). The hole is spherical and has no spin, and the rest of the core is frozen. The runs have no spin. The electron leaves the slab. Our own classical correction turns the thin slab, with a hole in every cell, into a thick solid with one hole. It treats the hole as a charge in a layered dielectric (after Komsa and Pasquarello, Phys. Rev. Lett. 110, 095505, 2013), whose permittivity is the slab's own answer to a field in r²SCAN. With a hole the bands' fillings are held, with few or no empty bands, so VASP's warnings of too few bands and of their order are expected. The energy is minimised until a step gains under 3 meV, or for at most 16 steps (twice, if those still gain over 30), in PBEsol from the ground state's orbitals, and then in each other functional from the last one's. That aims at the state which grows out of the ground state, though where the hole pulls an empty level down, electrons can drift into it. Ge's 3d shell is in the valence, so a hole in its 3p shell stands in for one in 3d. HSE06 took one point of that mesh, plus r²SCAN's change from there to the whole mesh. Charges are Bader's, from critic2, and count the hole's own. They're only a rough guide to a shift, since a hole makes its atom's basin swell, and the border between two atoms of one element moves easily. So a species' gain of Bader electrons overstates what the hole draws from the slab, most of all where its atom is bonded to the surface. A bond here is a distance within about 0.4 Å of the sum of two covalent radii.", "scale": "The calculation gives only differences, so each functional is made to match one measured line of each element, which no shift depends on: O 1s at 539.9 eV in H2O gas (as given by Ozaki et al., 2016); C 1s at 290.84 eV in CH4 gas (as given by Wang and Chong, 2025); Si 2p3/2 at 107.1 eV in SiH4 gas (our estimate from the 107.3 eV that Ozaki et al., 2016 give for Si 2p, which we take for the doublet's centre); Ge 3d5/2 at 36.85 eV in GeH4 gas (our estimate from the unresolved doublet's 36.9 eV in Perry and Jolly, 1973, on a later calibration).", "known_errors": "Our lab check was on bare and ended faces of Si, Ge, diamond and SiC, small organic molecules on Si and Ge, and bare III–V faces. r²SCAN missed 31 measured shifts between two lines of one element in one sample by 0.12 eV on average, or 25% of their mean size (HSE06 by 0.12 eV and PBEsol by 0.14 eV), and by 0.6 at most, and had the right sign in 24 of the 25 of 0.2 eV or more. It missed 6 distances between lines of unlike elements by 0.17 eV on average, or 0.06% (HSE06 by 0.16 eV and PBEsol by 0.24 eV), and by 0.3 at most. In a change of those from one species or surface to another it missed by 0.23 eV, or 25% of the changes' mean size. That met our own marks. On the molecules by which we chose the PAW files, r²SCAN's shifts differed on average from those of all-electron PySCF, whose whole core relaxes, by 0.03 eV for O (2%; 8 molecules; 0.05 eV in the final-state part alone), 0.05 eV for C (1%; 10 molecules; 0.03 eV in the final-state part alone), 0.18 eV for Si (7%; 6 molecules; 0.11 eV in the final-state part alone) and 0.04 eV for Ge (1%; 5 molecules; 0.10 eV in the final-state part alone). In tests on a few insulators and semiconductors, a line moved by 0.03 eV on average and 0.16 at most with the holes twice as far apart, at the same coverage (21 holes, in PBEsol); by 0.03 eV on average and 0.10 at most with a thicker slab (9 holes, in PBEsol); by 0.01 eV on average and 0.08 at most with a finer k-mesh (15 holes, in PBEsol); by 0.03 eV on average and 0.13 at most with a cutoff of 600 eV and exact projectors (9 holes, in r²SCAN). Between our thin slabs of one compound, the distance of the substrate's own lines from each other varies by up to about 0.4 eV (0.7 in SrTiO₃). No shift of a surface species from a free molecule was checked against measurements, and such a one also has the error of the face's vacuum level. The lines are for this coverage, and include the field of the species in the other cells. In three PBEsol tests outside metals, a quarter of the coverage moved a line by 0.14 to 0.37 eV, or 14 to 27% of the species' change to the vacuum level. A line also depends on its structure: bonds 0.02 Å shorter moved one molecule's Hf 4f by 0.22 eV.", "substrate": {"about": "Its own lines are of a hole on one atom near the clean slab's middle, which is only 4 Å under its outermost atoms, moved by their initial-state shifts to the mean of that element's atoms there.", "binding_energy_eV": {"Si 2p3/2": {"r²SCAN": 103.95, "HSE06": 104.0, "PBEsol": 104.08}, "Ge 3d5/2": {"r²SCAN": 33.63, "HSE06": 33.68, "PBEsol": 33.69}}, "standard_deviation_of_those_atoms'_levels_in_r²SCAN_eV": {"Si": 0.18, "Ge": 0.12}, "electronic_permittivity_in_the_slab's_middle_in_r²SCAN": 12.0, "change_of_the_vacuum_level_from_the_clean_face's_in_r²SCAN_eV": -0.34}, "lines": [{"line": "O 1s", "atom": "O1", "which_is": "O in C2H5O2, bonded to C, and to Si of the surface", "atoms_like_it_with_itself": 1, "bond_lengths_ang": {"C": [1.42], "surface Si": [1.66]}, "height_over_the_clean_face's_outermost_heavy_atom_ang": 1.5, "binding_energy_eV": {"r²SCAN": 536.41, "HSE06": 536.36, "PBEsol": 536.46}, "shifts": [{"from": "free AcOH's O bonded to C", "eV": {"HSE06": -1.84, "PBEsol": -1.8}, "initial-state_part_in_r²SCAN_eV": 0.77, "final-state_part_in_r²SCAN_eV": -2.54}], "in_r²SCAN": {"bader_charge_without_and_with_the_hole_e": [-1.4, -0.81], "species'_gain_of_bader_electrons_with_the_hole": 0.21, "correction_for_the_hole's_images_already_included_eV": 2.58}}, {"line": "C 1s", "atom": "C2", "which_is": "C in C2H5O2, bonded to H, 2 O and C", "atoms_like_it_with_itself": 1, "bond_lengths_ang": {"H": [1.1], "O": [1.41, 1.42], "C": [1.51]}, "height_over_the_clean_face's_outermost_heavy_atom_ang": 1.8, "binding_energy_eV": {"r²SCAN": 292.58, "HSE06": 292.65, "PBEsol": 292.49}, "shifts": [{"from": "free AcOH's C bonded to 2 O and C", "eV": {"r²SCAN": -2.68, "HSE06": -2.83, "PBEsol": -2.67}, "initial-state_part_in_r²SCAN_eV": -0.31, "final-state_part_in_r²SCAN_eV": -2.37}], "in_r²SCAN": {"bader_charge_without_and_with_the_hole_e": [1.07, -0.05], "species'_gain_of_bader_electrons_with_the_hole": 0.18, "correction_for_the_hole's_images_already_included_eV": 2.72}}, {"line": "O 1s", "atom": "O3", "which_is": "O in C2H5O2, bonded to H and C", "atoms_like_it_with_itself": 1, "bond_lengths_ang": {"H": [0.97], "C": [1.41]}, "height_over_the_clean_face's_outermost_heavy_atom_ang": 1.5, "binding_energy_eV": {"r²SCAN": 537.66, "HSE06": 537.62, "PBEsol": 537.63}, "shifts": [{"from": "free AcOH's O bonded to H and C", "eV": {"r²SCAN": -2.48, "HSE06": -2.52, "PBEsol": -2.51}, "initial-state_part_in_r²SCAN_eV": -0.56, "final-state_part_in_r²SCAN_eV": -1.92}], "in_r²SCAN": {"bader_charge_without_and_with_the_hole_e": [-1.23, -0.74], "species'_gain_of_bader_electrons_with_the_hole": 0.13, "correction_for_the_hole's_images_already_included_eV": 2.69}}, {"line": "C 1s", "atom": "C4", "which_is": "C in C2H5O2, bonded to 3 H and C", "atoms_like_it_with_itself": 1, "bond_lengths_ang": {"H": [1.09, 1.09, 1.09], "C": [1.51]}, "height_over_the_clean_face's_outermost_heavy_atom_ang": 3.3, "binding_energy_eV": {"r²SCAN": 289.94, "HSE06": 289.94, "PBEsol": 289.92}, "shifts": [{"from": "free AcOH's C bonded to 3 H and C", "eV": {"r²SCAN": -1.64, "HSE06": -1.67, "PBEsol": -1.64}, "initial-state_part_in_r²SCAN_eV": -0.15, "final-state_part_in_r²SCAN_eV": -1.49}], "in_r²SCAN": {"bader_charge_without_and_with_the_hole_e": [0.01, -1.08], "species'_gain_of_bader_electrons_with_the_hole": 0.12, "correction_for_the_hole's_images_already_included_eV": 3.06}}, {"line": "Si 2p3/2", "atom": "Si5", "which_is": "surface Si bonded to Si and 2 Ge, and to O of the species", "atoms_like_it_with_itself": 1, "bond_lengths_ang": {"Si": [2.37], "Ge": [2.39, 2.44], "species O": [1.66]}, "height_over_the_clean_face's_outermost_heavy_atom_ang": -0.1, "binding_energy_eV": {"r²SCAN": 104.78, "HSE06": 104.83, "PBEsol": 104.82}, "shifts": [{"from": "the substrate's own line", "eV": {"r²SCAN": 0.82, "HSE06": 0.83, "PBEsol": 0.73}, "initial-state_part_in_r²SCAN_eV": 0.49, "final-state_part_in_r²SCAN_eV": 0.33}], "in_r²SCAN": {"bader_charge_without_and_with_the_hole_e": [1.05, 0.19], "correction_for_the_hole's_images_already_included_eV": 2.32}}], "agreement_of_the_functionals": {"shifts_whose_sign_they_agree_on": 5, "shifts_whose_sign_they_disagree_on": 0, "their_mean_span": "0.08 eV, or 4% of the shifts' mean size"}, "clean_face's_top_atoms'_binding_energies_in_r²SCAN_eV": ["Si bonded to H and 3 Ge, 0.0 Å deep: 104.17", "Si bonded to H, Si and 2 Ge, 0.1 Å deep: 104.14", "Si bonded to H, 2 Si and Ge, 0.1 Å deep: 104.13", "Si bonded to Si and 3 Ge, 1.3 Å deep: 103.95"], "structure": {"about": "In Å, with z along the outward normal. The atoms with lines are numbered, and the rest of the species and the slab's nearest atoms follow.", "cell_ang": [[11.067, 0.0, 0.0], [0.0, 11.067, 0.0], [0.0, 0.0, 24.0]], "atoms": ["O1 0.00 0.00 0.00", "C2 -1.03 0.94 0.29", "O3 -2.29 0.41 -0.05", "C4 -0.93 1.31 1.74", "Si5 0.35 -0.42 -1.57", "H -0.92 1.82 -0.36", "H -1.70 2.04 1.99", "H 0.05 1.75 1.95", "H -1.05 0.42 2.36", "H -2.46 -0.35 0.52", "Si 1.24 1.37 -2.84", "Ge -1.50 -1.39 -2.75", "Ge 2.05 -2.16 -1.52", "H -3.11 3.13 -0.10", "H -2.90 -2.94 -0.11", "Ge -3.49 3.43 -1.56", "H 2.45 -2.50 -0.08", "H 2.63 2.69 -0.13", "Si 2.54 0.07 -4.32", "Ge -2.48 -3.28 -1.55", "H 5.11 0.18 -0.14"]}, "run_times": ["the ground state of a slab in VASP, in PBEsol and then r²SCAN, with its answer to a field (88 atoms): 683 s on 16 vCPUs (Intel Xeon).", "the ground state of a slab in VASP, in PBEsol and then r²SCAN and then HSE06 (88 atoms): 1,111 s on 16 vCPUs (Intel Xeon).", "a core hole of a slab in VASP, in PBEsol and then r²SCAN, 5 runs (88 atoms): 400 to 611 s each on 16 vCPUs (AMD EPYC).", "a core hole of a slab in VASP, in PBEsol and then r²SCAN and then HSE06, 5 runs (88 atoms): 716 to 1,502 s each on 16 vCPUs (AMD EPYC, Intel Xeon)."]}